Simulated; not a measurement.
{"formula": "Dy2OS2", "space_group": "P2_1/c", "property": "point defect", "of": {"defect": "F on O's site"}, "method": {"name": "HSE06 supercell at one k-point, with the atoms held where r²SCAN left them after a search in PBEsol, and corrected for its size", "program": "VASP 6.6.1, with our DFT code for the band gap and the permittivities, and pydefect 0.10.1 for the correction"}, "notes": ["Charges from +1 to −1 were calculated, in a supercell of 60 atoms whose images lie 9.7 Å apart. There, at one mean-value k-point, away from Γ, VASP relaxed ten defect structures with PBEsol, and then, with r²SCAN, the best at each charge that the defect held. A relaxation stops, often at its first step in the second functional, once it is predicted to gain under 4 meV more in the first or 8 meV in the second, and that gain is counted. One that runs out of steps may have up to 50 meV left. The size correction (after Kumagai and Oba) uses a static permittivity of 15.8 to 16.8 by axis.", "Only the nearest neighbours are listed, so longer bonds may be left out.", "The remaining notes are on the crystal's structure and ground state.", "Dy is calculated as trivalent, with its 4f electrons held in the core, so their moment and levels are left out. Its PAW file is pslibrary's, regenerated with an added f projector that was set by agreement with VASP.", "The gap in r²SCAN is usually too narrow, but the 4f levels that are left out, above all Pr's and Tb's, can really lie inside a wide gap, and make the real one narrower still."], "caution": "Some of these results are doubtful; see the notes after them.", "structure": {"cell": {"a": 8.256, "b": 6.879, "c": 6.849, "beta": 99.44}, "sites": [["Dy", "4e", 0.0763, 0.1434, 0.3218], ["Dy", "4e", 0.3613, 0.5539, 0.2497], ["O", "4e", 0.1166, 0.0871, 0.6498], ["S", "4e", 0.1801, 0.6344, 0.5754], ["S", "4e", 0.4236, 0.2229, 0.4697]], "relaxed_in": "r²SCAN", "starting_structure": "a measured one from the Crystallography Open Database"}, "values": {"host_band_gap_eV": 3.54, "stable_charges": [1, 0], "further_charges_may_be_stable": true, "transition_levels": [{"charges": "+1/0", "above_valence_band_eV": null, "below_conduction_band_eV": null}]}, "ground_state": {"method": "r²SCAN", "program": "our DFT code", "energy_above_hull_meV_per_atom": 9, "magnetic_order_without_4f_moments": "none"}, "notes_on_the_results": {"notes": ["VASP then ran HSE06 on two of the defect's structures and on the perfect cell, with the atoms held. Those are the states that were stable in r²SCAN or might become so, and the hybrid hasn't tested any other charge. The valence-band top is the perfect cell's highest level, moved by r²SCAN's step from its k-point to the true top, and the gap of 3.5 eV is HSE06's by our DFT code. The 4f electrons of Dy are held in the core, so any band edge, level or trapping that they would bring is left out.", "As the Fermi level rises through the gap, the defect's charge goes from +1 to 0. (+1/0) isn't settled: at a charge of 0, the study in r²SCAN, with self-interaction taken out, traps its electron, and the hybrid binds it less than that study does, and by under 0.6 eV if at all, on a structure from that study. It isn't known whether the defect can turn negative.", "Counting from the valence-band top, the study from r²SCAN's energies, in the same gap, has (+1/0) at 3.14 eV. That study's energy at a charge of 0 isn't plain r²SCAN's, whose self-interaction tends to spread a carrier. The trapped electron's energy is taken from its orbital, as calculated in the same structure without that carrier. Not all of that study's levels are settled.", "At a charge of +1, it has 4 Dy at 2.34 to 2.41 Å and 1 O at 2.81 Å, where O had 4 Dy at 2.24 to 2.28 Å and 1 O at 2.84 Å.", "With self-interaction taken out, the study in r²SCAN traps an electron 0.41 eV from the conduction-band bottom, at a charge of 0. Methods can differ by half an eV or more on such a carrier, even on one structure.", "At a charge of −1 the extra electrons spread widely from each of the search's usual starting structures that settled in PBEsol, whose conduction band lies too low. So four distorted starting structures were relaxed again at a k-point where that band lies 0.07 eV higher. None gave a settled structure with those electrons localised in the gap. A DX centre isn't ruled out.", "These further numbers aren't settled. A state at a charge of 0 isn't counted, since a carrier is bound less than in r²SCAN with its self-interaction taken out. If it is counted, then by HSE06's own states, at +1 and 0, (+1/0) lies 0.26 eV below the conduction-band bottom. The energy of so spread an electron depends on the cell. At its one k-point, the perfect crystal's lowest empty level lies 0.04 eV above the conduction-band bottom, and the electron gains up to 0.11 eV by exchange with itself.", "No starting structure put a second electron into the first one's distortion, so a state with two may lie lower than any here, which would deepen its level or add one.", "HSE06 often makes so wide a gap too narrow, by a few tenths of an eV or, in the widest, by over 2 eV, so levels may lie further from one edge or both than is given, and one just inside the true gap may be missed."], "on_the_method": {"known_error": "Twenty donors' levels were 0.13 eV from measured ones on average, but the eight deeper than 0.1 eV were 0.3 off and the worst 1.2."}}, "run_times": {"this_property": ["Our DFT code, r²SCAN single point (20 atoms, 30 k-points): 12 s on 4 vCPUs (AMD EPYC).", "Our DFT code, HSE06 single point with band energies (20 atoms, 30 k-points, bands at 1 k-point): 2.5 min on 16 vCPUs (AMD EPYC).", "Our DFT code, r²SCAN single point with band energies (20 atoms, 54 k-points, bands at 4 k-points): 19 s on 4 vCPUs (AMD EPYC).", "Our DFT code, r²SCAN DFPT Γ-point phonons, permittivity and Born charges with their ground state (20 atoms, 30 k-points, 288-point k-mesh for the field's response in a reduced basis): 11 min on 16 vCPUs (AMD EPYC).", "pydefect, finite-size charge corrections, 13 runs: 2 to 3 s each on 4 vCPUs, summing to 31 s.", "Its runs, timed or not, include those on the perfect crystal, and the semilocal search for the defect's structures."]}}